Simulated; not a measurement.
{"title": "Electromigration: the electrons' wind on dissolved Ru as it jumps into a vacancy of W", "method": "Plane-wave PAW DFT, at 570 eV with a Fermi–Dirac smearing of 0.1 eV and no spin–orbit coupling, in a cell of 64 sites at the cold lattice. r²SCAN relaxed this named jump's ends, from shaken starts, and its path, by a nudged elastic band of five images, and searched its start and top for lower electronic states. Other routes through the crystal weren't searched here. On a spline through that band, and with no further relaxation, 9 images (half of them by symmetry) gave self-consistent Hamiltonians on 5×5×5 k-points, which the program projected on s, p and d orbitals on 2×2×2. The highest energy is that of a parabola through the top three. The wind is from our own script, and not from that program. It sets each Hamiltonian into the infinite crystal, solves for the scattered waves at the Fermi level (broadened by 0.06 eV) to all orders, fills them as a current would with one relaxation time for all, and sums their work on the atom and its yielding neighbours. Between images it interpolates the Hamiltonians by a cubic, and takes more points of that wherever the force peaks. PBEsol, RPBE and LAK take the same path, scaled to each one's own volume of the crystal, and start from the same spin state. This is a jump in the bulk, whereas atoms in a thin line mostly move along its boundaries and faces. LAK's energies aren't given.", "our tests": "From cells of 64 sites to ones of 108 or 125, r²SCAN's K changed by 1 to 11% for the own atoms of Al, Cu and Mo, by 9 µΩ·cm (over half of a value near zero) for Rh's, and by 40% for Ni in NiAl. From about 100 sites to twice as many, it changed by 7% for that jump and by 4% for one of Al in CuAl2. Twice as many images changed it by 2% or less for Mn in Cu and Nb in Al3Nb, by 3 and 12 µΩ·cm (17% and nearly all, of values near zero) for Ir in IrAl and Rh in RhSi, and by 6 to 48% for Co in Cu, Rh, Ir, W and Co2Si, whose electronic state seems to switch on the way. A band of 11 images changed it by at most 5% in five crooked jumps, and twice the broadening raised Mo's by 11%. On unrelaxed jumps in PBEsol, a rough second route through the program's own linear response gave the force at the top within about 15% in Cu and Al and 35% in Mo. The single relaxation time is untested, and matters most where electrons and holes nearly cancel.", "lab check": "This method missed its lab check. Against 14 firmly measured effective charges times resistivities, nearly all in noble or simple metals, the main method had the wrong sign in 1 (sodium, whose cold cell distorted), and erred by a factor of 1.7 on average, with a wrong sign counted as tenfold. Against 14 less certain ones it had the wrong sign in 4, and the factor was 3.3. In transition metals its sign was wrong in 3 of 4. Most measurements include the direct force, and laboratories differ severalfold. We found none for Ru, Mo, Rh, Ir, W or a compound.", "host": {"formula": "W", "structure": "bcc", "space group": "Im-3m (229)", "a, b and c in r²SCAN, Å": [3.169, 3.169, 3.169]}, "jump": {"sites": "from the W site to another", "length, Å": 2.74, "in units of a, b and c": [0.5, 0.5, 0.5]}, "result": {"about": "K is the current's work over the whole jump, divided by the jump's length, the charge e and the current density. It's negative where the atom is pushed along the electrons' flow, towards the anode, and K over the metal's resistivity is the wind's part of this jump's effective charge Z*. The field's direct force isn't in it. An element's measured Z* combines all the jumps that carry it through the crystal, and a solute's also has the flow of vacancies around it.", "the wind's coefficient K, in µΩ·cm, for a current along the jump": {"r²SCAN": -356, "PBEsol": -288, "RPBE": -342, "LAK": -413}, "K with the Fermi level 0.05 eV lower and higher, in r²SCAN": [-349, -347], "direction": "As calculated, with the current along the jump, the wind pushes it along the electrons' flow in each method, and their range is 36% of their mean. K's real sign may be the opposite, since this method often had the wrong sign against the few, uncertain measurements in transition metals.", "the size of its mean force at 10 MA/cm², in r²SCAN, eV/µm": 0.36, "the highest energy over the start, with no current, eV": {"r²SCAN": 1.41, "PBEsol": 1.24, "RPBE": 1.18}, "rates": {"about": "The common logarithm of (kT/h) exp(−E/kT), per second, for this jump once the vacancy is there, with the highest energy as E. The prefactor is assumed, so it may be a power of ten or two off. In our tests, larger cells changed such barriers by up to 7%, or by up to about 2.5 powers of ten at 105 °C.", "105 °C": {"r²SCAN": -5.9, "PBEsol": -3.6, "RPBE": -2.8}, "400 °C": {"r²SCAN": 2.6, "PBEsol": 3.9, "RPBE": 4.3}}}, "along the path, in r²SCAN": {"the atom's progress along the jump at each image, Å": [-0.01, 0.33, 0.68, 1.03, 1.37, 1.72, 2.07, 2.41, 2.76], "energy at each image, eV": [0.0, 0.39, 0.95, 1.33, 1.41, 1.33, 0.95, 0.39, 0.0], "K in each stretch between images, µΩ·cm": [-538, -459, -210, -202, -202, -210, -460, -537], "its nearest atoms in r²SCAN, Å": {"at the start": ["1 W at 2.72", "3 W at 2.73", "3 W at 2.74", "3 W at 3.14", "3 W at 3.15"], "at the top": ["6 W at 2.66"]}, "the whole defect's resistivity, µΩ·cm per at.%": {"by our script, with Ziman's formula, along the jump": {"at the start": 14.1, "at the middle image": 19.5}}}, "series": ["The electrons' wind on dissolved Ru in conductors for wiring", "The electrons' wind on atoms that jump 2.74 Å into a vacancy of W"], "structures, in r²SCAN": {"crystal": {"primitive vectors, Å": [[-1.5845, 1.5845, 1.5845], [1.5845, -1.5845, 1.5845], [1.5845, 1.5845, -1.5845]], "atoms, Å": ["W 0 0 0"], "supercell, in primitive vectors": [[4, 0, 0], [0, 4, 0], [0, 0, 4]]}, "the jump's two sites, Å": [[0.0, 0.0, 0.0], [1.5845, 1.5845, 1.5845]], "the atom and its nearest at the start, from its first site": ["Ru -0.007 -0.007 -0.007", "W -1.579 -1.578 -1.578", "W 1.583 1.584 -1.555", "W 1.583 -1.555 1.584", "W -1.556 1.583 1.583", "W -1.579 -1.579 1.595", "W -1.579 1.595 -1.58", "W 1.594 -1.579 -1.579", "W 3.135 0.018 0.019", "W 0.016 3.136 0.018", "W 0.016 0.017 3.137", "W -3.16 -0.004 -0.003", "W -0.004 -3.161 -0.003", "W -0.004 -0.004 -3.161"], "the atom and its nearest at the top, from its first site": ["Ru 0.792 0.792 0.792", "W 1.59 1.591 -1.615", "W 3.2 -0.006 -0.005", "W -1.616 1.591 1.589", "W -0.005 -0.006 3.2", "W 1.592 -1.616 1.591", "W -0.007 3.201 -0.007", "W -1.528 -1.526 1.554", "W 3.112 3.111 0.031", "W -1.528 1.553 -1.528", "W 0.031 3.112 3.112", "W 1.553 -1.527 -1.528", "W 3.113 0.031 3.113", "W 1.591 4.743 1.589", "W -0.006 -3.159 -0.005", "W -3.159 -0.006 -0.006", "W 4.744 1.591 1.59", "W 1.591 1.591 4.744", "W -0.006 -0.006 -3.159", "W 3.177 3.177 3.176", "W -1.592 -1.593 -1.592"]}, "run_times": ["r²SCAN relaxation of the perfect crystal (1 atoms): 5 s on 8 vCPUs (AMD EPYC).", "r²SCAN relaxations and nudged elastic band in the DFT code (63 atoms): 3,159 s on 16 vCPUs (AMD EPYC).", "r²SCAN single points along a jump, with their models in local orbitals, in the DFT code (63 atoms): 736 s on 16 vCPUs (AMD EPYC 9R45).", "PBEsol stresses of the perfect crystal, for its volume, in the DFT code (1 atoms): 7 s on 8 vCPUs (AMD EPYC).", "PBEsol single points along a jump, with their models in local orbitals, in the DFT code (63 atoms): 808 s on 16 vCPUs (Intel Xeon 6975P-C).", "RPBE stresses of the perfect crystal, for its volume, in the DFT code (1 atoms): 7 s on 8 vCPUs (AMD EPYC).", "RPBE single points along a jump, with their models in local orbitals, in the DFT code (63 atoms): 1,195 s on 16 vCPUs (Intel Xeon).", "LAK stresses of the perfect crystal, for its volume, in the DFT code (1 atoms): 7 s on 8 vCPUs (AMD EPYC).", "LAK single points along a jump, with their models in local orbitals, in the DFT code (63 atoms): 1,473 s on 16 vCPUs (AMD EPYC 9755).", "r²SCAN residual resistivity in the DFT code (63 atoms): 84 s on 16 vCPUs (AMD EPYC)."]}